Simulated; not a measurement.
{"property": "capture of carriers at a defect's level", "host": "monoclinic HfO₂", "formula": "HfO2", "space_group": "P2_1/c", "defect": "a vacancy of Hf", "symbol": "v_Hf", "level": "(0/-1)", "series": ["Capture at the levels of v_Hf in monoclinic HfO₂", "Capture at the (0/-1) level of v_Hf in monoclinic HfO₂, alone and with a neighbouring defect", "Capture at the (0/-1) level of defects on a site of Hf in monoclinic HfO₂", "Capture at the (0/-1) level of a vacancy on a cation's site, in several hosts"], "method": "Every value is calculated by DFT, and not measured, in our plane-wave PAW DFT code. Each is under its method's name: the screened hybrid HSE06; DD-r²SCAN, which is r²SCAN with a share of 1/ε∞ = 0.22 of unscreened exact exchange; the middle-range hybrid HISS; or plain r²SCAN, whose gap is too narrow. The cell has 144 sites, on r²SCAN's lattice, with one mean-value k-point and smooth cutoffs centred on 510 eV (HSE06 and HISS) and 540 eV (DD-r²SCAN and r²SCAN). Each charge's start came from a search of many sites, shapes and spins in r²SCAN and HSE06, on an earlier build. HSE06 relaxed those starts. To find two states that a downhill path joins, one charge's structure is then given the other charge and relaxed. Each method relaxed both states at those spins, and followed each along the line through the minima, with closed shells kept unpolarised. Lower electronic states were searched for at both minima's structures, and not at the other points. The points take a looser SCF tolerance than the default, which moved a test's energy by under 0.2 meV. Where the carrier leaves its orbital on the defect, the difference of the two curves is extended as a straight line. Levels have Kumagai and Oba's correction (Phys. Rev. B 89, 195205), and count from that method's own band edges. The ions beyond the cell are added, as a second vibration that a point charge displaces, to the relaxation energies, Huang–Rhys factors, light, barriers and cross-sections. Cross-sections follow Alkauskas, Yan and Van de Walle (Phys. Rev. B 90, 075202), on each method's anharmonic curves. All take HSE06's electron–phonon coupling with the bands within 26 meV of the edge, uncorrected for the cell's charge, and a point charge's Sommerfeld factor at HSE06's harmonic mean mass. That analysis is by our own code. There is no spin–orbit coupling, dispersion term, vibrational entropy or narrowing of the gap by vibrations.", "lab_check": {"result": "This kind missed most of the marks that were set before it was compared with measurements. Only its levels passed. The figures are HSE06's, mostly for Si, Ge and GaN, and no gate oxide or silicon nitride was checked.", "levels": "Passed in HSE06 and DD-r²SCAN, and missed in the other two. 55 of 57 were found, and missed by 0.13 eV on average (10% of the gap), and by up to 0.67. DD-r²SCAN's missed by 0.13, HISS's by 0.18 and r²SCAN's by 0.28. Differences within a host missed by 0.14 eV, which is 90% of their mean size, though those over 0.2 eV had the right sign in 93% of pairs. The only three in oxides (Ga₂O₃ and ZnO) were all about 0.4 eV too shallow (34 to 71% of their depth). HSE06's gaps of GaN and AlN are 8% too narrow, and the other hybrids' 5 to 16% too wide. Oxides' gaps may be further off.", "relaxation_energies": "Missed. 20 were too large by 0.17 eV on average (53% of the measured mean), as an offset and not a factor, and the other hybrids' were larger still. In GaN about 0.07 eV of that comes from how the measured ones are defined. Changes within a host were good to 28%, and those over 0.1 eV had the right sign in 96% of pairs. Ten phonon energies were 37% too low, largely as they leave out the ions beyond the cell.", "light": "Missed. All 16 energies were too low, by 0.45 eV on average (17%; DD-r²SCAN's missed by 12% and HISS's by 11%) and by up to 1.3 in ZnO, though changes over 0.2 eV within a host all had the right sign. Ten widths in GaN were within 11% on average, but their order was unreliable.", "cross_sections": "Missed badly. 30 of 44 got a value. The 16 that release under three times their relaxation energy were off by a median factor of 10, and by up to 10⁵. The other 14 were off by a median factor of about 6,000, and by up to 10¹⁰ or more, nearly all too low, as were all 7 at attractive centres.", "barriers": "Missed. The cross-sections' own had a value for only 11, which missed by 0.02 eV on average, or as much as their size. Of the 16 classical barriers on the curves, 8 were under 0.1 eV, and the rest were 0.12 to 2.3 eV. So a high barrier or a small cross-section here doesn't show that the real capture is slow."}, "known_error": "A random sample, of 69 levels of 25 defects, was repeated in HSE06 in a cell about twice as large, at one k-point. In gaps over 2 eV the levels moved by 0.3% of the gap on average, the relaxation energies by 1.5% of their mean and the barriers by 5% of theirs. In narrower gaps those were 1.3%, 7% and 27%, the last mostly in a few cases. Cross-sections typically moved under twofold, but at worst by over 10⁵ (in Ge). By the later, fuller set of those repeats, about one in nine distances between the minima, and one in seven Huang–Rhys factors, moved by 10% or more. Searching 26 crossings in all coordinates changed their barriers by about 20% of their mean, and lowered 5 by over 0.1 eV. In a small cell, VASP's HSE06 repeated 172 sums of the two relaxation energies to 0.3% of their mean in the wider gaps, and to 0.5% in the narrower. In one more it ended in another electronic state, and was 55% higher. A barrier that rests on an extended curve is rough. Searching 61 defects again, with three times the random moves, found a lower state at 7 of their 183 stable charges (4%).", "definitions": "Q is the mass-weighted distance along the straight line from the higher charge's minimum (x = 0) to the lower's (x = 1). A charge's relaxation energy is its energy at the other's structure above its own minimum. Its phonon energy is from the cell's curvature along Q about that minimum, and its Huang–Rhys factor counts the phonons in its relaxation. A barrier on the curves is the least classical energy at which the two states meet, with the carrier at its band's edge. Tunnelling or a crossing off the line can make a real activation energy far lower, and a repulsive centre's field adds to it. Marcus's is (released − λ)²/4λ, for the mean relaxation energy λ, where the two are within twofold. A capture is inverted if it releases more than the final charge's relaxation energy. Light's energies are vertical ones, between the level and that band's edge. They're given where they lie in the gap and both charges keep the carrier on the defect, and don't show that it glows. A width is at half height, for a Gaussian. It takes one vibration along the line for all those in the cell, and so is narrower than they would give wherever soft and stiff ones both take part. A cross-section is for direct capture by many phonons alone, into one final structure, and is the coefficient over √(3kT/m), with the density-of-states mass. It leaves out capture through excited or hydrogen-like states, other vibrations, Auger capture and light, so a real one can be far larger. The carrier is taken to be in its band, though many oxides trap holes by themselves. A host's atom between the sites, with an empty site beside it, has sometimes just swung aside by about 1 Å, with its bonds whole. A small v is a vacancy.", "notes_with_values_in_HSE06_unless_they_name_another_method": ["In this host HSE06 traps a hole with no defect, about 0.11 eV from its band's edge. So a defect binds one only by as much as its level is deeper than that.", "Some of these results are doubtful; see the notes after them."], "band_gap_eV": {"HSE06": 5.72, "DD-r²SCAN": 6.58, "HISS": 6.58, "r²SCAN": 4.59}, "level_above_valence_band_eV": {"HSE06": 1.99, "DD-r²SCAN": 2.26, "HISS": 2.51, "r²SCAN": 1.12}, "distance_between_the_minima_u½Å": {"HSE06": 5.47, "DD-r²SCAN": 5.4, "HISS": 5.45, "r²SCAN": 5.37}, "longest_move_of_an_atom_Å": {"HSE06": 0.79, "DD-r²SCAN": 0.8, "HISS": 0.81, "r²SCAN": 0.75}, "part_of_each_relaxation_energy_from_ions_beyond_the_cell_eV": 0.28, "states": [{"charge": 0, "net_spin_μB": 0, "structure_in_HSE06": "One O lies between the sites, with 2 O at 1.40 to 1.42 Å and 1 Hf at 2.68 Å. A 7-fold site of Hf is empty, 1.01 Å from the O. A 3-fold site of O is empty, 1.67 Å from the O. The two empty sites are 2.05 Å apart.", "relaxation_energy_eV": {"HSE06": 2.39, "DD-r²SCAN": 2.53, "HISS": 2.91, "r²SCAN": 1.56}, "phonon_energy_meV": {"HSE06": 63, "DD-r²SCAN": 65, "HISS": 73, "r²SCAN": 50}, "Huang_Rhys_factor": {"HSE06": 37.0, "DD-r²SCAN": 38.0, "HISS": 39.0, "r²SCAN": 29.0}}, {"charge": -1, "net_spin_μB": 1, "structure_in_HSE06": "One O lies between the sites, with 1 O at 1.30 Å and 1 Hf at 2.73 Å. A 7-fold site of Hf is empty, 1.38 Å from the O. A 3-fold site of O is empty, 1.31 Å from the O. The two empty sites are 2.05 Å apart.", "relaxation_energy_eV": {"HSE06": 3.93, "DD-r²SCAN": 4.17, "HISS": 4.34, "r²SCAN": 3.56}, "phonon_energy_meV": {"HSE06": 28, "DD-r²SCAN": 29, "HISS": 30, "r²SCAN": 26}, "Huang_Rhys_factor": {"HSE06": 130.0, "DD-r²SCAN": 140.0, "HISS": 140.0, "r²SCAN": 130.0}}], "electron_capture": {"reaction": "v_Hf(0) + e⁻ → v_Hf(-1)", "centre": "neutral", "energy_released_eV": {"HSE06": 3.73, "DD-r²SCAN": 4.32, "HISS": 4.07, "r²SCAN": 3.47}, "barrier_rests_on_an_extended_curve_in": "HSE06, DD-r²SCAN, HISS and r²SCAN", "barrier_on_the_curves_eV": {"HSE06": 0.04, "DD-r²SCAN": 0.0, "HISS": 0.07, "r²SCAN": 0.01}, "Marcus's_barrier_eV": {"HSE06": 0.03, "DD-r²SCAN": 0.07, "HISS": 0.01}, "emitted_light_eV": {"DD-r²SCAN": 0.15}, "doubts_on_the_cross_section": "In HSE06 and HISS the curves cross close to the minimum at which the coupling was taken, where a coupling that is linear in the move vanishes, so the cross-section may be off tenfold or more, mostly by being too small. The coupling was taken at a minimum beyond the stretch over which the curves follow one orbital, so it may be another orbital's.", "direct_multiphonon_cross_section_at_300_K_cm²": {"HSE06": 1.3e-17, "HISS": 7.4e-18}, "its_range_among_the_hybrids_in_decades": 0.2, "in_HSE06": {"coupling_eV_per_u½Å": 0.015, "coupling_taken_at": "v_Hf(0)", "Sommerfeld_factor_at_300_K": 1.0, "coefficient_at_300_K_cm³_per_s": 1.2e-10, "cross_section_cm²": {"150 K": 1.6e-17, "450 K": 1.2e-17}, "its_activation_energy_near_300_K_eV": -0.01}}, "hole_capture": {"reaction": "v_Hf(-1) + h⁺ → v_Hf(0)", "centre": "attractive", "energy_released_eV": {"HSE06": 1.99, "DD-r²SCAN": 2.26, "HISS": 2.51, "r²SCAN": 1.12}, "barrier_on_the_curves_eV": {"HSE06": 0.06, "DD-r²SCAN": 0.03, "HISS": 0.06}, "Marcus's_barrier_eV": {"HSE06": 0.11, "DD-r²SCAN": 0.09, "HISS": 0.09}, "absorbed_light_that_frees_the_carrier_eV": {"DD-r²SCAN": 6.43}, "doubts_on_the_cross_section": "The coupling along the line is very weak, as it is where symmetry forbids it, so other vibrations, or a band just past the edge, may carry the capture. The coupling was taken at a minimum beyond the stretch over which the curves follow one orbital, so it may be another orbital's. An attractive centre often captures much faster through its hydrogen-like states.", "direct_multiphonon_cross_section_at_300_K_cm²": {"HSE06": 3.6e-15, "DD-r²SCAN": 1.1e-14, "HISS": 3.8e-15, "r²SCAN": 9.8e-16}, "its_range_among_the_hybrids_in_decades": 0.5, "in_HSE06": {"coupling_eV_per_u½Å": 0.0034, "coupling_taken_at": "v_Hf(0)", "Sommerfeld_factor_at_300_K": 15.0, "coefficient_at_300_K_cm³_per_s": 2.4e-08, "cross_section_cm²": {"150 K": 4.6e-15, "450 K": 3.2e-15}, "its_activation_energy_near_300_K_eV": -0.01}}, "agreement_between_methods": {"the_level_lies": {"in the gap's lower half": "HSE06, DD-r²SCAN, HISS and r²SCAN"}, "the_lower_barrier_on_the_curves_is": {"neither, within 0.05 eV or both too high": "HSE06, DD-r²SCAN and HISS", "the electron's": "r²SCAN"}, "the_electron's_capture_is": {"not inverted": "HSE06, HISS and r²SCAN", "inverted": "DD-r²SCAN"}, "the_hole's_capture_is": {"not inverted": "HSE06, DD-r²SCAN, HISS and r²SCAN"}, "range_of_λ_among_the_hybrids_as_percent_of_its_mean": 14}, "atoms_in_HSE06": {"orbital_that_takes_the_carrier": "By Löwdin's projections at x = 0.43 and one k-point, which can make like atoms differ, it has 44% on O1 (mostly p), 30% on O3 (mostly p) and 13% on O2 (mostly p), and 1% on the half of the atoms that is furthest from the defect.", "bonds_and_near_distances_that_change_most_Å_from_0_to_-1": ["O1–O3 1.423 → 2.548", "O2–O3 2.291 → 2.906", "O8–O3 4.005 → 4.359", "O5–O3 4.287 → 4.557", "Hf3–O3 2.218 → 1.958", "Hf2–O3 2.113 → 1.914", "Hf2–O12 2.154 → 2.296", "O14–Hf3 2.147 → 2.263", "Hf2–O4 2.053 → 2.165"], "columns": "atom | place at x = 0, in Å from the defect's middle | move to x = 1, in Å | moments at x = 0 and 1, in μB | Bader charges likewise", "nearest_atoms": ["O1 | 0.02 0.61 0.10 | 0.46 -0.32 -0.55 | 0.00 0.61 | -0.06 -0.24", "O2 | 0.35 1.69 -0.72 | 0.11 -0.16 -0.11 | 0.00 0.31 | -0.71 -0.56", "O3 | 0.02 1.05 1.45 | -0.16 -0.14 0.49 | 0.00 0.02 | -0.72 -1.28", "O4 | 2.84 -1.30 0.89 | -0.01 0.01 -0.02 | 0.00 0.00 | -1.42 -1.44", "Hf1 | 2.12 -2.53 -0.73 | -0.01 0.03 0.00 | 0.00 0.00 | 2.74 2.74", "Hf2 | 1.65 -0.14 2.09 | -0.14 0.08 -0.04 | 0.00 0.00 | 2.74 2.73", "O5 | -1.61 -1.34 -1.71 | -0.01 -0.01 -0.02 | 0.00 0.00 | -1.33 -1.33", "O6 | -2.09 -1.43 1.08 | 0.00 -0.01 -0.01 | 0.00 0.00 | -1.34 -1.34", "O7 | -2.59 1.49 0.98 | -0.04 -0.01 -0.01 | 0.00 0.00 | -1.35 -1.36", "O8 | -2.09 1.40 -1.94 | 0.03 -0.01 -0.01 | 0.00 0.00 | -1.35 -1.35", "O9 | 1.24 -1.60 -2.37 | 0.03 -0.06 -0.07 | 0.00 0.01 | -1.37 -1.36", "O10 | 0.39 -1.60 2.63 | 0.05 -0.12 -0.01 | 0.00 0.00 | -1.37 -1.38", "O11 | 0.30 -3.35 -0.82 | -0.02 0.03 0.01 | 0.00 0.00 | -1.37 -1.37", "Hf3 | -1.41 2.44 2.42 | 0.07 -0.07 0.02 | 0.00 0.00 | 2.77 2.75", "O12 | 2.73 -1.23 3.60 | 0.00 0.00 0.01 | 0.00 0.00 | -1.41 -1.42", "O13 | -0.48 1.58 4.13 | -0.14 0.23 0.30 | 0.00 0.00 | -1.37 -1.36", "O14 | -2.39 3.92 3.62 | -0.02 0.04 0.02 | 0.00 0.00 | -1.41 -1.41"]}, "curves_in_HSE06": {"columns": "x | Q in u½Å | the cell's energy in eV above its own minimum, of v_Hf(0) | of v_Hf(-1). Brackets mark a point that the curve leaves out, as one charge's electrons are changing their state there or before it, and a dash one that wasn't obtained.", "points": ["-0.33 | -1.81 | 2.651 | (6.518)", "-0.26 | -1.43 | 1.442 | (5.302)", "-0.18 | -1.01 | 0.624 | (4.467)", "-0.13 | -0.73 | 0.296 | (4.119)", "0.00 | 0.00 | 0.000 | (3.645)", "0.14 | 0.78 | 0.190 | 2.732", "0.29 | 1.56 | 0.556 | 1.669", "0.43 | 2.35 | 0.934 | 0.975", "0.57 | 3.13 | 1.277 | 0.531", "0.71 | 3.91 | 1.583 | 0.236", "0.86 | 4.69 | 1.864 | 0.059", "1.00 | 5.47 | 2.102 | 0.000", "1.22 | 6.67 | 2.480 | 0.140", "1.45 | 7.96 | 3.028 | 0.595", "1.70 | 9.30 | (3.848) | 1.394", "1.96 | 10.74 | (5.011) | 2.589"]}, "host_crystal": {"primitive_cell_Å": ["5.1136 0.0000 -0.0068", "0.0000 5.1816 0.0000", "-0.8647 0.0000 5.2237"], "supercell_matrix": [[-1, 2, -1], [1, 2, 1], [2, -1, -1]], "nearest_image_Å": 12.4, "means_over_directions_in_r²SCAN": {"optical_permittivity": 4.55, "static_permittivity": 17.6, "mean_longitudinal_optical_phonon_meV": 83}, "masses_of_one_band_and_valley_in_HSE06": {"electron": {"density_of_states": 1.6, "harmonic_mean": 1.3}, "hole": {"density_of_states": 3.1, "harmonic_mean": 2.7}}}, "notes_on_the_results": {"notes_with_values_in_HSE06_unless_they_name_another_method": ["At the other charge's structure v_Hf(0) has a lower electronic state than the one whose values are given: by 0.67 eV in HSE06 (net spin 2 μB), 0.88 eV in DD-r²SCAN (net spin 2 μB), 0.81 eV in HISS (net spin 2 μB) and 0.48 eV in r²SCAN (net spin 2 μB).", "In HSE06, DD-r²SCAN, HISS and r²SCAN the carrier changes its orbital on the defect between the minima. The curves keep to one orbital, so barriers beyond that change are less sure.", "In HSE06, DD-r²SCAN, HISS and r²SCAN an atom moves by over 0.6 Å, so one straight vibration describes the change only roughly."]}, "run_times": ["HSE06 relaxation and search for lower electronic states in our DFT code, 3 runs (143 atoms): 35 to 61 s each on one H200.", "HSE06 in our DFT code: both charges' relaxations, the points of both curves, and the searches for lower electronic states (143 atoms): 369 s on one H200.", "HSE06 relaxation of the perfect supercell, and band edges in the primitive cell, in our DFT code (144 atoms): 19 s on one H200.", "HSE06 electron–phonon couplings with the band edges in our DFT code (143 atoms): 76 s on one H200.", "DD-r²SCAN in our DFT code: both charges' relaxations, the points of both curves, and the searches for lower electronic states (143 atoms): 448 s on one H200.", "DD-r²SCAN relaxation of the perfect supercell, and band edges in the primitive cell, in our DFT code (144 atoms): 17 s on one H200.", "HISS in our DFT code: both charges' relaxations, the points of both curves, and the searches for lower electronic states (143 atoms): 444 s on one H200.", "HISS relaxation of the perfect supercell, and band edges in the primitive cell, in our DFT code (144 atoms): 49 s on one H200.", "r²SCAN in our DFT code: both charges' relaxations, the points of both curves, and the searches for lower electronic states (143 atoms): 873 s on 32 vCPUs (AMD EPYC).", "r²SCAN relaxation of the perfect supercell, and band edges in the primitive cell, in our DFT code (144 atoms): 20 s on 32 vCPUs (AMD EPYC)."]}